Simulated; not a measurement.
{"formula": "TmCrO4", "space_group": "I4_122", "property": "refractive index and optical absorption", "method": {"name": "r²SCAN+U by independent particles, moved to HSE06's gap, without excitons, local fields, phonons or spin–orbit coupling", "program": "our DFT code", "known_error": "We have no test on magnets or with 4f electrons held in the core, and in our tests on 54 other crystals with direct gaps over 1.2 eV, it missed the refractive index measured below the gap by 3% on average."}, "notes": ["HSE06 can hold up moments and open a false gap in a compound that is really a metal, as many with one d electron or a mixed valence are.", "The onsets share the error of HSE06's gap. In our tests on 44 magnetic insulators of 3d metals, HSE06 missed the measured gap, mostly an edge of absorption, by 0.7 eV on average, and was usually too wide.", "Coordinates of k are in the reciprocal axes of the conventional cell.", "The remaining notes are on the crystal's structure and ground state.", "Tm is calculated as trivalent, with its 4f electrons held in the core, so their moment and levels are left out. Its PAW file is pslibrary's, regenerated with an added f projector that was set by agreement with VASP.", "Tm's empty 4f level may really lie below the conduction band, and narrow the gap.", "r²SCAN+U can choose the wrong magnetic order, or give one to a crystal that really has none.", "With a U, an order of the d orbitals can distort a crystal far more than it really does."], "caution": "Some of these results are doubtful; see the notes after them.", "structure": {"cell": {"a": 7.012, "c": 6.173}, "sites": [["Tm", "4a", 0, 0, 0], ["Cr", "4b", 0, 0, 0.5], ["O", "16g", 0.0047, 0.1848, 0.3237]], "relaxed_in": "r²SCAN+U (U = 1 eV on Cr)", "starting_structure": "a measured one from the Crystallography Open Database"}, "values": {"refractive_index_at_long_wavelengths": 2.18, "electronic_permittivity": 4.75, "refractive_index_at_589_nm": 2.56, "refractive_index_at_589_nm_by_polarisation": {"across c": 2.52, "along c": 2.64}, "birefringence_at_long_wavelengths": 0.177, "birefringence_at_589_nm": 0.121, "abbe_number": null, "onset_of_direct_absorption_at_1_per_μm_eV": 2.33, "onset_above_band_gap_eV": 0.4, "onset_of_direct_absorption_at_10_per_μm_eV": 2.34, "direct_absorption_at_589_nm_per_μm": 0, "efficiency_of_an_ideal_solar_cell_0.5_μm_thick_by_direct_absorption_percent": 9.3}, "ground_state": {"method": "r²SCAN+U", "program": "our DFT code", "energy_above_hull_meV_per_atom": 0, "magnetic_order_without_4f_moments": "ferromagnetic"}, "notes_on_the_results": {"notes": ["Every transition is moved up by 1.71 eV, which makes the least direct gap 2.33 eV, as in HSE06. The band gap in HSE06 is 1.93 eV, and without phonons nothing is absorbed between the two.", "The transition across r²SCAN+U's least direct gap, at a point near k = (0.37, 0.37, 0.22), is weak: its Kane energy 2|p|²/m is 0.03 eV, as a mean over polarisations (0.04 across c and 0.01 along c). No transition at that point up to 3.0 eV higher has a mean Kane energy of 1 eV. But absorption is strong just above that gap, so the transition across the least direct gap doesn't describe the edge.", "Up to 9 eV, the mean ε₂, smoothed, has 5 peaks, of which the lowest in energy and the most prominent are 6.8 at 2.5 eV, 2.9 at 4.7 eV, 3.2 at 5.7 eV and 5.8 at 7.7 eV.", "The mean index doesn't rise from 656 nm to 486, where it is 2.40 and 1.38, so it has no Abbe number.", "Sunlight (AM1.5G) offers 16.3 mA/cm² above the band gap of 1.93 eV, of which a film 500 nm thick on a mirror, with no reflection at its front, absorbs 6.3 by direct transitions. With only the radiative loss of a perfect absorber with that gap, a film's efficiency would be 9.3%. With so indirect a gap a real film also absorbs with a phonon's help, as silicon does, and could be far more efficient. That is as uncertain as the absorption near the edge.", "The shift exceeds the gap that it corrects, so the strength of the absorption near the edge is uncertain. Where that absorption is strong, the index is uncertain too, even at long wavelengths. In a magnet one shift for all transitions is crude, and those within an ion's own shell, which colour many such crystals, are missing. The 4f electrons of Tm are held in the core, so every transition from or to them is missing, and the real crystal can absorb light below these onsets.", "The remaining notes are on the crystal's structure and ground state.", "The crystal's structure is within 0.1 Å of space group I4_1/amd.", "The crystal's relaxation began in space group I4_1/amd with 12 atoms in the primitive cell, and didn't keep that symmetry.", "Learned potentials relaxed some other structures of this formula and put them higher, and DFT didn't calculate them, so one may still be lower.", "In our tests on oxides of tetravalent or pentavalent Cr, so narrow a gap in r²SCAN with a U was typically a quarter of HSE06's. So it may be several times too narrow, though the only one that we could set against measurement was too wide."]}, "run_times": {"this_property": ["Our DFT code, HSE06 single point with band energies (12 atoms, 45 k-points, bands at 8 k-points, spin-polarised): 2.6 min on 16 vCPUs (AMD EPYC).", "Our DFT code, r²SCAN+U single point with independent-particle optics, 2 runs (12 atoms, 256 k-points, spin-polarised): 63 s (1 k-point for the optics, 36 empty bands) and 7.0 min (55 empty bands) on 4 vCPUs (AMD EPYC).", "Together these used 73 vCPU-minutes."]}}